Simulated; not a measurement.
{"formula": "BaCoBr4", "space_group": "I4_1/amd", "property": "magnetic ground state among collinear orders", "method": {"name": "r²SCAN+U+rVV10 (U = 2.3 eV on Co)", "program": "dft", "known_error": "On oxides and halides with a U in our tests, it told rightly whether a magnet has a net moment or is an antiferromagnet in 158 of 184, missed measured ordered moments by 0.3 μB on average, and gave an order to 10 of 11 that really have none. Its competing phases and elements may have used any of our builds. Put on one zero, their energies agreed within 0.13 meV per atom in nine of ten, but about one magnetic run in fifty ended in another state."}, "notes": ["The moments are spins alone, and a site's is that within a sphere whose radius is about 0.4 of its atom's shortest bond.", "In our tests on five chlorides and bromides, the gap in r²SCAN with a U was up to 1.5 eV too narrow."], "caution": "Some of these results are doubtful; see the notes after them.", "structure": {"origin_choice": 2, "cell": {"a": 10.104, "c": 8.616}, "sites": [["Ba", "4a", 0, 0.75, 0.125], ["Co", "4b", 0, 0.25, 0.375], ["Br", "16h", 0, 0.0662, 0.1973]], "relaxed_in": "r²SCAN+U+rVV10 (U = 2.3 eV on Co)", "starting_structure": "a calculated one from the Alexandria database"}, "values": {"magnetic_order": "antiferromagnetic", "kind_of_order_is_decided_in_this_method": true, "net_moment_μB_per_formula_unit": 0.0, "site_moments_μB": {"Co": [2.6, -2.6], "Br": [0.04, -0.04]}, "list_of_orders": [{"order": "the ground state's order (spins opposed in all of the Co–Co pairs at 5.49 Å)", "energy_meV_per_magnetic_atom": -3.1}, {"order": "spins opposed in 1/4 of the Co–Co pairs at 5.49 Å", "energy_meV_per_magnetic_atom": -2.6}, {"order": "spins opposed in half of the Co–Co pairs at 5.49 Å", "energy_meV_per_magnetic_atom": -1.6}, {"order": "spins opposed in 3/4 of the Co–Co pairs at 5.49 Å", "energy_meV_per_magnetic_atom": -1.2}, {"order": "parallel spins", "energy_meV_per_magnetic_atom": 0}]}, "ground_state": {"method": "r²SCAN+U+rVV10", "program": "dft", "energy_above_hull_meV_per_atom": 72}, "notes_on_the_results": {"notes": ["By their coarse meshes of k-points, the list's energies can be several meV off.", "Spins are opposed in all of the Co–Co pairs at 5.49 Å. The spins form alternating (110) layers, 3.6 Å apart.", "This is the lowest state found from six collinear starts. The list's distances and energies, per Co, are from rougher runs with fewer k-points, on the structure relaxed from parallel spins. With the full k-points, and relaxed only where that promised a gain, this state lies 3.1 meV per Co below parallel spins. Relaxing this order promised next to no gain, so its structure is the one to which the parallel start relaxed. The list leaves out the state without moments, which lies at +3606.", "The electrons with a U may settle in several states, and this is the lowest that a search found in this cell."]}}